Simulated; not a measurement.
{"formula": "Ag2SnTeS2", "space_group": "Imm2", "property": "point defect", "of": {"defect": "Te on S's site"}, "method": {"name": "HSE06 supercell at one k-point, with the atoms held where r²SCAN+rVV10 left them after a search in PBEsol, and corrected for its size", "program": "VASP 6.6.1, with our DFT code for the band gap and the permittivities, and pydefect 0.10.1 for the correction", "known_error": "This sort of defect wasn't checked systematically, but donors' levels deeper than 0.1 eV were 0.3 eV from measured ones on average, and anion vacancies' 0.5 eV."}, "notes": ["An electron that might trap itself beside it wasn't sought. Only the nearest neighbours are listed, so longer bonds may be left out.", "The remaining notes are on the crystal's structure and ground state.", "r²SCAN+rVV10 puts Cu's and Ag's filled d levels too high, so such a compound's gap is typically 0.6 to 1.1 eV too narrow, and can close."], "caution": "Some of these results are doubtful; see the notes after them.", "structure": {"cell": {"a": 4.295, "b": 12.346, "c": 6.053}, "sites": [["Ag", "4d", 0, 0.3155, 0], ["Sn", "2a", 0, 0, 0.0825], ["Te", "2b", 0, 0.5, 0.284], ["S", "4d", 0, 0.1661, 0.286]], "relaxed_in": "r²SCAN+rVV10", "starting_structure": "a calculated one, made by putting other elements into a structure from the Materials Project or the Crystallography Open Database and relaxing it with the learned potential PET-OMat"}, "values": {"host_band_gap_eV": 0.94, "stable_charges": [0], "transition_levels": []}, "ground_state": {"method": "r²SCAN+rVV10", "program": "our DFT code", "energy_above_hull_meV_per_atom": 67, "magnetic_order": "none"}, "notes_on_the_results": {"notes": ["Charges from +2 to −2 were calculated, in a supercell of 48 atoms whose images lie 10.5 Å apart. There, at one mean-value k-point, away from Γ, VASP relaxed 15 defect structures with PBEsol, and then, with r²SCAN+rVV10, the best at each charge that the defect held. A relaxation stops, often at its first step in the second functional, once it is predicted to gain under 4 meV more in the first or 8 meV in the second, and that gain is counted. One that runs out of steps may have up to 50 meV left. The size correction (after Kumagai and Oba) uses a static permittivity of 10.4 to 12.3 by axis, from our DFT code's perturbation theory with r²SCAN. That functional gives this crystal a direct gap of only 0.37 eV, so the permittivity is a rough one, from a coarse k-mesh that avoids the points of high symmetry.", "VASP then ran HSE06 on two of the defect's structures and on the perfect cell, with the atoms held. Those are the states that were stable in r²SCAN or might become so, and the hybrid hasn't tested any other charge. The valence-band top is the perfect cell's highest level, moved by r²SCAN's step from its k-point to the true top, and the gap of 0.9 eV is HSE06's by our DFT code. These values leave out spin–orbit coupling, which hardly changes the ground state's gap.", "The defect is neutral at every Fermi level, with no level found in the gap. No positive state was found to be stable in the gap (though the crossing (+1/0) lies only 0.14 eV inside the valence band). No negative state was found to be stable in the gap.", "Counting from the valence-band top, the study from r²SCAN+rVV10's energies, in the same gap, has no level in the gap.", "At a charge of 0, it has 1 Sn at 2.72 Å and 3 Ag at 2.75 Å, where S had 1 Sn at 2.39 Å and 3 Ag at 2.52 Å."]}, "run_times": {"this_property": ["Our DFT code, r²SCAN single point, 2 runs (6 atoms): 9 s (72 k-points) and 19 s (243 k-points) on 4 vCPUs.", "Our DFT code, r²SCAN single point with band energies, 5 runs (6 atoms, 135 k-points): from 8 s (bands at 8 k-points) to 14 s (bands at 5 k-points) on 4 vCPUs, summing to 51 s.", "Our DFT code, HSE06 single point with band energies (6 atoms, 135 k-points, bands at 4 k-points): 50 s on 16 vCPUs (AMD EPYC).", "Our DFT code, HSE06 single point (6 atoms, 135 k-points): 38 s on 16 vCPUs (AMD EPYC).", "Our DFT code, r²SCAN DFPT permittivity and Born charges with their ground state (6 atoms, 48 k-points): 2.9 min on 4 vCPUs (Intel Xeon 6975P-C).", "Our DFT code, r²SCAN DFPT Γ-point phonons with their ground state (6 atoms, 48 k-points): 12 min on 4 vCPUs (Intel Xeon Platinum 8488C).", "pydefect, finite-size charge corrections, 16 runs: 2 to 3 s each on 4 vCPUs, summing to 34 s.", "Its runs, timed or not, include those on the perfect crystal, and the semilocal search for the defect's structures."]}}